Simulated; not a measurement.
{"formula": "HfNbAu", "space_group": "P4/nmm", "property": "plasma frequency and Fermi velocity", "method": {"name": "r²SCAN", "program": "The DFT code and BoltzTraP2 26.3.1", "known_error": "In our tests on 28 metals, its plasma frequencies missed the measured ones by 13% in the median and were mostly too high, most of all in the magnets Fe and FeSn, at 1.7 and 2.6 times the measured."}, "notes": ["BoltzTraP2 interpolated the bands from 180 irreducible k-points. The sums over the Fermi surface are at 300 K, without spin–orbit coupling. The plasma frequency is Drude's, unscreened. All electrons are taken to have one mean free path λ, which isn't calculated. Correlations that make electrons heavier are left out."], "structure": {"origin_choice": 2, "cell": {"a": 3.452, "c": 9.5}, "sites": [["Hf", "2c", 0.25, 0.25, 0.2389], ["Nb", "2c", 0.25, 0.25, 0.5757], ["Au", "2c", 0.25, 0.25, 0.9148]], "relaxed_in": "r²SCAN", "starting_structure": "a calculated one from the Alexandria database"}, "values": {"plasma_frequency_eV": 4.67, "rms_fermi_velocity_1e5_m_per_s": 4.54, "resistivity_times_mean_free_path_1e-16_ohm_m2": 10.6, "lowest_plasma_frequency_eV": 3.71, "highest_plasma_frequency_eV": 5.08, "resistivity_times_mean_free_path_along_best_axis_1e-16_ohm_m2": 8.7, "resistivity_times_mean_free_path_along_worst_axis_1e-16_ohm_m2": 18.7}, "ground_state": {"method": "r²SCAN", "program": "dft", "energy_above_hull_meV_per_atom": 9, "magnetic_order": "none"}, "notes_on_the_results": {"notes": ["The plasma frequency is 5.08 eV in the ab plane and 3.71 along c, with a root mean square of 4.67. On their own k-mesh, these sums have 0.77 states per eV and atom at the Fermi level.", "The resistivity times λ is 8.70 × 10⁻¹⁶ Ω m² in the ab plane and 18.7 along c, with a harmonic mean of 10.6."]}, "run_times": {"this_property": ["r²SCAN single point with band energies, 2 runs (6 atoms, 384 k-points): 24 s (bands at 84 k-points) and 28 s (bands at 180 k-points) on 4 vCPUs (Intel Xeon).", "r²SCAN single point with band energies (6 atoms, 384 k-points, bands at 320 k-points): 9 s on 16 vCPUs (AMD EPYC).", "BoltzTraP2, band interpolation and Boltzmann transport, 2 runs (6 atoms, 5 bands): 4 s (180 irreducible k-points) and 5 s (84 irreducible k-points) on 4 vCPUs (AMD EPYC).", "Together these used 6.5 vCPU-minutes."]}}